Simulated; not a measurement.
{"formula": "Rb2YOsO6", "space_group": "Fm-3m", "property": "Mössbauer parameters", "of": {"nucleus": "189Os"}, "method": {"name": "r²SCAN", "program": "dft", "known_error": "These runs use the DFT code's usual PAW data, as the ground state did."}, "notes": ["The parameters are for atoms at rest. Velocities are for the γ ray of 36.2 keV. The coupling is eQVzz, for the ground level's tabulated quadrupole moment Q of +860 mb (Stone, IAEA, INDC(NDS)-0833, 2021).", "The hyperfine field rests on the calculated magnetic order, leaves out its orbital and dipolar parts, which can be as large, and isn't given as a value. It has hardly been tested at this nucleus, and may be several times off.", "The isomer shift is against a source of ¹⁸⁹Ir, from the density at the nucleus by a straight line that is fitted to the measured shifts of 5 sites. So few sites, none of them in an alloy, make the known error itself unsure, and three of them are complex ions, which we calculated in salts of our own choice. We haven't compared this nucleus's calculated couplings with measured ones.", "Spin–orbit coupling is left out, which can move the gradients at and beside Os. In our tests it moved some heavy elements' by next to nothing, and Bi's in Bi₂Se₃ by over half.", "The gradients are those of the magnetic state, whose order, uneven filling of the orbitals or slight distortion can give a site a gradient or an asymmetry that the structure's symmetry forbids.", "The gradient at Os depends on how its open d shell is filled, which spin–orbit coupling, left out here, can change. In our tests on four salts of Fe with nearly degenerate d orbitals, the splittings were mostly 1.6 to 3 times too large.", "The remaining notes are on the crystal's structure and ground state.", "Without a U, r²SCAN can turn an insulating oxide or halide with moments into a metal.", "r²SCAN can give a metal moments that are too large, or that the real one lacks, and can choose the wrong order."], "caution": "Some of these results are doubtful; see the notes after them.", "values": {"sites": {"Os": {"isomer_shift_mm_per_s": -1.7, "quadrupole_coupling_mm_per_s": 0.89, "Vzz_1e21_V_per_m2": 1.26, "asymmetry": 0, "Vzz_axis": "along ⟨111⟩", "contact_hyperfine_field_T": null}}}, "structure": {"cell": {"a": 8.313}, "sites": [["Rb", "8c", 0.25, 0.25, 0.25], ["Y", "4a", 0, 0, 0], ["Os", "4b", 0.5, 0.5, 0.5], ["O", "24e", 0.273, 0, 0]], "relaxed_in": "r²SCAN", "starting_structure": "a calculated one from the Open Quantum Materials Database"}, "ground_state": {"method": "r²SCAN", "program": "dft", "energy_above_hull_meV_per_atom": 20, "magnetic_order": "antiferromagnetic", "kind_of_order_is_decided_in_this_method": false}, "notes_on_the_results": {"notes": ["At Os, a coarser mesh of k-points changes the quadrupole coupling by 0.10 mm/s.", "At Os the calculation gives a contact hyperfine field of size 26.9 T.", "By Löwdin's projections in the DFT code, Os's d orbitals hold 5.49 electrons, and dxy + dx²−y² − (dxz + dyz)/2 − dz² is +0.02, with z along the axis of Vzz. These counts move charge from anions to cations, so they compare only between sites with like neighbours, and to about 0.03 electron. A positive imbalance makes Vzz more positive, but uneven p orbitals, which aren't counted, often outweigh it.", "The structure's symmetry would allow no gradient at Os, but the magnetic order, or a distortion too slight to be shown, breaks that symmetry.", "The remaining notes are on the crystal's structure and ground state.", "The magnetic order is undecided, since the lowest states are too close to rank with confidence."]}, "run_times": {"this_property": ["r²SCAN single point with electric field gradients (20 atoms, 864 k-points, spin-polarised): 48 s on 16 vCPUs (Intel Xeon).", "r²SCAN single point with electric field gradients on a coarser k-mesh as a check (20 atoms, 338 k-points, spin-polarised): 2.8 min on 4 vCPUs (Intel Xeon).", "r²SCAN single point (20 atoms, 432 k-points, spin-polarised): 75 s on 16 vCPUs (Intel Xeon).", "Together these used 44 vCPU-minutes."]}}